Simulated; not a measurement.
{"formula": "Zn4SeS3", "space_group": "R3m", "property": "point defect", "of": {"defect": "Se vacancy"}, "method": {"name": "r²SCAN supercell at one k-point, searched from several starting structures in PBEsol, corrected for its size, and set against HSE06's band edges", "program": "VASP 6.6.1, with our DFT code for the band edges and the permittivity, and pydefect 0.10.1 for the correction", "known_error": "Seven anion vacancies' levels were 0.6 eV from measured ones on average; formation energies were 0.5 eV off for Schottky and Frenkel pairs, nearly all in halides, and a like calculation of neutral oxygen vacancies was 0.8 eV off."}, "notes": ["The remaining notes are on the crystal's structure and ground state.", "The gap in r²SCAN is typically 20 to 30% too narrow, by our tests."], "caution": "Some of these results are doubtful; see the notes after them.", "values": {"host_band_gap_eV": 2.72, "stable_charges": [2, 0, -2], "further_charges_may_be_stable": true, "transition_levels": [{"charges": "+2/0", "above_valence_band_eV": 0.98, "below_conduction_band_eV": 1.74}, {"charges": "0/-2", "above_valence_band_eV": 2.39, "below_conduction_band_eV": 0.33}], "formation_energy_with_fermi_level_at_valence_band_top_eV": {"+2": -0.46, "+1": 1.03, "0": 1.5, "-1": 3.98, "-2": 6.28}, "formation_energy_with_fermi_level_in_mid_gap_eV": 1.5, "growth_for_these_energies": {"favours_the_defect": "most", "chemical_potentials_from_elements_at_0_K_eV": {"Se": -1.7}, "in_equilibrium_with": ["the phases into which the crystal would decompose, in its place", "elemental Zn", "solid ZnS from the Materials Project"]}, "opposite_growth": {"chemical_potentials_from_elements_at_0_K_eV": {"Se": 0.0}, "in_equilibrium_with": ["the phases into which the crystal would decompose, in its place", "elemental Se"], "adds_to_formation_energy_eV": 1.7}, "capture_of_a_carrier": {"charge_before": -2, "captures": "hole", "zero_phonon_line_eV": 2.3, "relaxation_energy_eV": 0.44, "mean_phonon_energy_meV": 27, "huang_rhys_factor": 16.2, "classical_barrier_to_nonradiative_capture_eV": 1.96, "emission_peak_if_radiative_eV": 1.86, "emission_width_at_300_K_eV": 0.37}}, "structure": {"cell": {"a": 3.859, "c": 37.837}, "sites": [["Zn", "3a", 0, 0, 0], ["Zn", "3a", 0, 0, 0.2445], ["Zn", "3a", 0, 0, 0.4963], ["Zn", "3a", 0, 0, 0.748], ["Se", "3a", 0, 0, 0.3092], ["S", "3a", 0, 0, 0.0615], ["S", "3a", 0, 0, 0.558], ["S", "3a", 0, 0, 0.8097]], "relaxed_in": "r²SCAN", "starting_structure": "a calculated one from the Alexandria database"}, "ground_state": {"method": "r²SCAN", "program": "our DFT code", "energy_above_hull_meV_per_atom": 10, "magnetic_order": "none"}, "notes_on_the_results": {"notes": ["Charges from +2 to −4 were calculated, in a supercell of 56 atoms whose images lie 10.2 Å apart. There, at one mean-value k-point, away from Γ, VASP relaxed 20 defect structures with PBEsol, and then, with r²SCAN, the best at each charge that the defect held. A relaxation stops, often at its first step in the second functional, once it is predicted to gain under 4 meV more in the first or 8 meV in the second, and that gain is counted. One that runs out of steps may have up to 50 meV left. The size correction (after Kumagai and Oba) uses a static permittivity of 8.8.", "Aligned by the mean electrostatic potential, HSE06's valence-band top lies 0.37 eV below r²SCAN's, and its conduction-band bottom 0.21 eV above r²SCAN's, whose gap is 2.14 eV with the supercell's settings. Unless it is said below, a deep level stays put while those edges move, so its depth changes by that edge's shift.", "The level (+2/0) takes more than one electron at once (negative U), and there the charge +1 lies 0.51 eV higher. The level (0/−2) takes more than one electron at once, but there the charge −1 lies 0.09 eV higher, so near that a negative U isn't shown.", "At a charge of +2, its 4 nearest Zn (at first 2.41 to 2.45 Å away) move about 0.5 Å outwards. At a charge of 0, its 4 nearest Zn (at first 2.41 to 2.45 Å away) move by up to 0.5 Å outwards and 0.6 Å inwards. At a charge of −2, one Zn atom nearby moves 1.4 Å towards the site, and then has 3 Zn at 2.39 to 2.85 Å and 2 Se at 2.66 Å, while one other Zn atom moves 0.7 Å towards the site.", "These energies put the crystal 10 meV per atom above its competing phases of other formulas, which is within the functional's error, so it is taken as level with them, which narrows the chemical potentials' range or fixes them.", "At a charge of −2 the defect can capture a hole from the valence-band top, which frees 2.30 eV. The atoms then move, by 3.4 amu^½ Å in mass-weighted distance, and give 0.44 eV to phonons, so the emission peaks at 1.86 eV. Of that relaxation, 0.10 eV is the correction for the cell's size, mostly for the ions' polarisation beyond it. The motion and its forces are only those within the cell. By the forces that set off that motion, the phonons' mean energy is 27 meV, and so the Huang–Rhys factor is 16. That makes the band 0.26 eV wide at half its height in the cold, and 0.37 eV at 300 K. The two states' parabolas cross 2.0 eV up, which is the classical barrier to capture without light. Any error in HSE06's gap passes into these energies. This capture is at the level (−1/−2), 2.30 eV above the valence-band top and 0.42 eV below the conduction-band bottom. That isn't among the levels above, since the state at a charge of −1 misses being stable by 0.09 eV where it comes nearest. In that state, with one unpaired electron and 59% of the atoms' spin on four Zn, one Zn atom nearby moves 1.2 Å towards the site, and then has 2 Se at 2.62 Å, 3 Zn at 2.68 to 2.79 Å and 1 S at 3.04 Å, while one other Zn atom moves 0.6 Å towards the site. Stiff modes rule the phonons' mean energy, so the Huang–Rhys factor is a lower bound. In our tests in GaN, this method's emission peaks were 0.15 to 0.9 eV too low.", "With the Fermi level at the valence-band top, the formation energy is 10.14 eV at a charge of −3 and 14.03 eV at −4. By these runs those charges are never stable, and in a larger cell the defect may not keep them.", "With the Fermi level less than 0.23 eV above the valence-band top its energy is below zero, so it would form until it had pushed the Fermi level back.", "Only the nearest neighbours are listed, so longer bonds may be left out. HSE06 often makes so wide a gap too narrow, by a few tenths of an eV or, in the widest, by over 2 eV, so levels may lie further from one edge or both than is given, and one just inside the true gap may be missed. The edges' error also passes into the formation energies of charged states, and of those with a shallow or localised carrier."]}, "run_times": {"this_property": ["Our DFT code, r²SCAN single point (8 atoms, 100 k-points): 6 s on 4 vCPUs (AMD EPYC).", "Our DFT code, HSE06 single point (8 atoms, 100 k-points): 10 min on 16 vCPUs (AMD EPYC).", "Our DFT code, r²SCAN single point with band energies (8 atoms, 128 k-points, bands at 4 k-points): 7 s on 4 vCPUs (Intel Xeon 6975P-C).", "Our DFT code, r²SCAN DFPT Γ-point phonons, permittivity and Born charges with their ground state (8 atoms, 98 k-points, 392-point k-mesh for the density and further k-points of its own for the field's response): 34 s on 16 vCPUs (AMD EPYC).", "pydefect, finite-size charge corrections, 24 runs: 2 to 4 s each on 4 vCPUs, summing to 58 s.", "Its runs, timed or not, include those on the perfect crystal, and any on an element, but not those behind its hull of competing phases."]}}